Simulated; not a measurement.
{"formula": "Ba2CaWO6", "space_group": "Fm-3m", "property": "infrared spectrum", "method": {"name": "r²SCAN, from the harmonic vibrations at Γ and the Born charges", "program": "dft", "known_error": "In our tests of r²SCAN on 200 measured infrared and Raman lines of 41 crystals, half of the frequencies were within 1.6% and nine in ten within 7%, soft ones worst, but no intensity was compared with a measurement."}, "notes": ["By symmetry, the optical modes are A1g + Eg + 2T2g, seen in Raman spectra alone; 4T1u, seen in infrared spectra alone; and T1g + T2u, seen in neither.", "Only a few kinds of bond are examined in naming a mode's motion, so it may also stretch others.", "The lines are at their harmonic, transverse frequencies, and a negative one is imaginary. Stability away from Γ wasn't calculated. Intensities are areas, averaged over directions and for a mole of the formula as it's written. A relative one has the largest as 100, and is null where symmetry forbids the line. Only the main shares of the kinetic energy are given.", "The values leave out spin–orbit coupling.", "The remaining notes are on the crystal's structure and ground state.", "In a wide-gap oxide of Ti, V, Nb, Ta, Mo or W, the gap in r²SCAN is typically 0 to 15% below the measured edge of absorption, by our tests."], "caution": "Some of these results are doubtful; see the notes after them.", "values": {"infrared_active_lines": 4, "strongest_line_cm-1": null, "as_calculated_for_the_unstable_structure": {"strongest_line_cm-1": 251, "its_intensity_km_per_mol": 4493, "total_intensity_km_per_mol": 10462, "highest_polar_longitudinal_frequency_cm-1": 729, "lines": [{"frequency_cm-1": -76, "symmetry": "T1g", "relative_intensity": null, "raman_active": false, "kinetic_energy": "O 100%", "motion": "turns WO₆ groups"}, {"frequency_cm-1": 91, "symmetry": "T1u", "relative_intensity": 29, "raman_active": false, "kinetic_energy": "Ba 52%, O 25%, W 22%"}, {"frequency_cm-1": 94, "symmetry": "T2g", "relative_intensity": null, "raman_active": true, "kinetic_energy": "Ba 100%"}, {"frequency_cm-1": 188, "symmetry": "T2u", "relative_intensity": null, "raman_active": false, "kinetic_energy": "O 100%", "motion": "bends WO₆ groups"}, {"frequency_cm-1": 251, "symmetry": "T1u", "relative_intensity": 100, "raman_active": false, "kinetic_energy": "O 50%, Ca 36%", "motion": "bends WO₆ groups"}, {"frequency_cm-1": 305, "symmetry": "T1u", "relative_intensity": 7, "raman_active": false, "kinetic_energy": "Ca 55%, W 32%"}, {"frequency_cm-1": 408, "symmetry": "T2g", "relative_intensity": null, "raman_active": true, "kinetic_energy": "O 100%", "motion": "bends WO₆ groups"}, {"frequency_cm-1": 592, "symmetry": "T1u", "relative_intensity": 97, "raman_active": false, "kinetic_energy": "O 97%", "motion": "stretches W–O antisymmetrically"}, {"frequency_cm-1": 599, "symmetry": "Eg", "relative_intensity": null, "raman_active": true, "kinetic_energy": "O 100%", "motion": "stretches W–O antisymmetrically"}, {"frequency_cm-1": 840, "symmetry": "A1g", "relative_intensity": null, "raman_active": true, "kinetic_energy": "O 100%", "motion": "stretches W–O symmetrically"}]}}, "structure": {"cell": {"a": 8.405}, "sites": [["Ba", "8c", 0.25, 0.25, 0.25], ["Ca", "4a", 0, 0, 0], ["W", "4b", 0.5, 0.5, 0.5], ["O", "24e", 0.2711, 0, 0]], "relaxed_in": "r²SCAN", "starting_structure": "a calculated one from the Materials Project"}, "measured": ["The measured highest Raman-active phonon that isn't an LO mode is 834 cm⁻¹, by Raman spectroscopy, on a polycrystal, for the crystal whose published structure has space group I4/m (Andrews et al., Dalton Transactions, 2015).", "A measured frequency includes anharmonicity, which a harmonic one leaves out, and a mode that the measurement doesn't see can lie higher."], "ground_state": {"method": "r²SCAN", "program": "dft", "energy_above_hull_meV_per_atom": 0, "magnetic_order": "none"}, "notes_on_the_results": {"notes": ["The second strongest line, at 592 cm⁻¹, is 97% as strong as the strongest, so a small error could make them change places. No line or strength counts as a value, since the structure is unstable.", "The Born charges, as means over directions and each element's atoms, are 2.75 for Ba, 3.14 for Ca, 6.95 for W and −2.60 for O. A line's dipole needn't follow from the mean Born charges, since their principal values run from −4.10 to −1.85 for O. A flat surface's strongest phonon polariton, at which the permittivity is −1, lies at 699 cm⁻¹, and most of its motion is that of lines of higher frequency than the one at 251 cm⁻¹.", "An imaginary frequency means that in r²SCAN the crystal would distort along that vibration. Moving the atoms along the vibration at 76i cm⁻¹ would lower the space group to I4/m, R-3 or C2/m, or further, depending on how its components are combined."]}, "run_times": {"this_property": ["r²SCAN DFPT Γ-point phonons, permittivity and Born charges with their ground state (10 atoms, 4×4×4 k-mesh, further k-points of its own for the field's response): 28 s on 4 vCPUs (AMD EPYC)."]}}